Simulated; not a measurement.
{"property": "binding energies and charge levels of a defect pair", "host": "monoclinic ZrO₂", "formula": "ZrO2", "space_group": "P2_1/c", "defect": "Hf on a site of Zr next to Sc on a site of Zr", "symbol": "Hf_Zr–Sc_Zr", "method": "The defects' values and the gaps are calculated by DFT, and not measured. The main ones are the hybrid HSE06's, with PBE0's and r²SCAN's beside them where those were obtained. The program is the DFT code, a plane-wave PAW code, at 420 eV, with one mean-value k-point in each supercell. In every functional the cell is held at r²SCAN's lattice, and the host's sites and the distances between them are r²SCAN's. At each charge r²SCAN relaxed many starts in the small cell (sites, bonds made or broken, spins and random moves), and the best of those in the main cell. HSE06 then relaxed the best few at the charges that might be stable, with further starts where a carrier might settle on one atom. PBE0, whose gap is wider, relaxed HSE06's lowest states again. Charged cells have Kumagai and Oba's correction (Phys. Rev. B 89, 195205), by our own code, with the static permittivity. Band edges are the perfect crystal's in the same functional, a hybrid's from a coarse mesh plus r²SCAN's change to a fine one, and they aren't shifted to the measured gap. As a check of the size, r²SCAN's lowest structures were relaxed again in the large cell. There is no spin–orbit coupling, dispersion term or vibrational energy. Each run's spin is collinear and fixed. Open shells with no net spin were tried only on dangling bonds in a covalent crystal, or where some moments had turned over by themselves. Holes on separate anions were mostly tried only with parallel spins, so their net spin is undecided.", "known_error": "Against 60 measured levels of pairs, most of them in Si and none a deep one in an oxide, this method's HSE06 missed by 0.09 eV on average and by at most 0.42, so close levels or spins may be in the wrong order, and 14 of the 60 came out metastable or at or beyond a band's edge. Against 18 measured binding energies HSE06 missed by 0.21 eV on average and by at most 0.74, nearly always binding too strongly. Other functionals' values weren't checked against measurements. Levels in wide-gap oxides and nitrides are probably less sure, since they move with the share of exact exchange. The large cell moved about 95% of r²SCAN's levels and bindings by 0.09 eV or less, though it tends to move a layered host's further. Searching 61 defects again, with three times the random moves, found a lower state in HSE06 for 5 of them, by 0.2 to 0.5 eV, and at 7 of 183 stable charges.", "definitions": "The two parts are nearest neighbours of their kinds of site, and an interstitial lies beside its partner or on an atom beside it. A binding energy is the separate parts' energy less the pair's, so it's positive where they attract. At a fixed charge the parts share it in the cheapest way that their counted states allow, which may leave a hole (h⁺) or an electron (e⁻) to the crystal. At a given Fermi level each has its own stable charge, and electrons come and go at that level. A neutral defect is the lowest of its neutral state and its charged ones with their carriers given to the crystal, at the band's edge or self-trapped. Each charge has the lowest sites, shape and spin that were found for it, so a level may join states on unlike sites. Levels are thermodynamic. Stable charges, structures and unlabelled values are HSE06's. A level at or just beyond an edge is of a localised state, and may lie inside the real gap, above all where HSE06's is too narrow. Another functional's values are for the same charges, from its own valence band, and may lie outside its own gap. They're left out where no such state was obtained in it, or its lowest isn't counted. A state isn't counted if a carrier has over 30% of its weight spread on the far half of the atoms, so shallow, hydrogen-like levels are missing, and such a donor or acceptor shows as charged across the gap. Nor is one in which the host breaks down at an extreme charge, by joining its anions with more holes than the parts bring or by further atoms leaving their sites, though most that have a milder charge's shape do count, as do most pairs with v_O at +2. Such states weren't searched in full. A state's energy is its cell's less the perfect cell's, with its electrons exchanged at the valence band's top and no reservoir for its atoms. Its nearest atoms are in Å from its middle. An atom's moment is the spin in its share of the cell, which can be a neighbour's dangling bond's. A small v is a vacancy.", "notes_with_values_in_HSE06_unless_they_name_another_method": ["Some of these results are doubtful; see the notes after them."], "band_gap_eV": {"HSE06": 5.21, "PBE0": 5.97, "r2SCAN": 4.16}, "binding_energies": {"at_fixed_charge": [{"reaction": "Hf_Zr(0) + Sc_Zr(+1) + h⁺ → Hf_Zr–Sc_Zr(+2)", "doubt": "Undecided, since in HSE06 it would move by -1.3 eV with the rearranged states that aren't counted.", "binding_eV": {"HSE06": -0.03}}, {"reaction": "Hf_Zr(0) + Sc_Zr(0) → Hf_Zr–Sc_Zr(0)", "binding_eV": {"HSE06": 0.0, "PBE0": 0.01}}, {"reaction": "Hf_Zr(0) + Sc_Zr(-1) → Hf_Zr–Sc_Zr(-1)", "binding_eV": {"HSE06": 0.01, "PBE0": 0.01, "r2SCAN": 0.01, "r2SCAN_in_the_large_cell": 0.01}}], "by_fermi_level_in_HSE06": [{"fermi_level": "the host's own trapped hole's", "reaction": "Hf_Zr(0) + Sc_Zr(+1) → Hf_Zr–Sc_Zr(+2) + e⁻", "doubt": "Undecided, since in HSE06 it would move by -0.4 eV with the rearranged states that aren't counted.", "binding_eV": {"HSE06": -0.03}}, {"fermi_level": "mid-gap", "reaction": "Hf_Zr(0) + Sc_Zr(-1) → Hf_Zr–Sc_Zr(-1)", "binding_eV": {"HSE06": 0.01}}, {"fermi_level": "the conduction band's bottom", "reaction": "Hf_Zr(0) + Sc_Zr(-1) → Hf_Zr–Sc_Zr(-1)", "binding_eV": {"HSE06": 0.01}}], "between_neutral_defects_in_HSE06": {"binding_eV": {"HSE06": 0.0}, "with_their_carriers_in_the_crystal": []}, "further_apart_in_r2SCAN": {"charge": -1, "about": "Some pairings beyond nearest neighbours, on the nearest pair's kinds of site, each relaxed once at its spin, with no search. A negative energy means that it's bound more strongly.", "pairings": [{"sites_apart_Å": 4.56, "energy_above_the_nearest_pair_eV": {"r2SCAN": 0.01}}]}}, "stable_charges_in_HSE06": [2, 0, -1], "charge_transition_levels": [{"transition": "(+2/0)", "above_valence_band_eV": {"HSE06": 0.24, "PBE0": 0.62}, "below_conduction_band_in_HSE06_eV": 4.97}, {"transition": "(0/-1)", "above_valence_band_eV": {"HSE06": 0.58, "PBE0": 0.96}, "below_conduction_band_in_HSE06_eV": 4.63}], "levels_of_metastable_charges_between": [{"transition": "(+2/+1)", "above_valence_band_eV": {"HSE06": 0.23, "PBE0": 0.61}, "below_conduction_band_in_HSE06_eV": 4.97}, {"transition": "(+1/0)", "above_valence_band_eV": {"HSE06": 0.24, "PBE0": 0.62}, "below_conduction_band_in_HSE06_eV": 4.97}], "parts_alone": {"Hf_Zr": {"stable_charges_in_HSE06": [0], "charge_transition_levels": []}, "Sc_Zr": {"stable_charges_in_HSE06": [1, 0, -1], "charge_transition_levels": [{"transition": "(+1/0)", "above_valence_band_eV": {"HSE06": 0.34, "PBE0": 0.73}, "below_conduction_band_in_HSE06_eV": 4.87}, {"transition": "(0/-1)", "above_valence_band_eV": {"HSE06": 0.58, "PBE0": 0.97, "r2SCAN": 0.08, "r2SCAN_in_the_large_cell": 0.07}, "below_conduction_band_in_HSE06_eV": 4.62}]}}, "states": [{"method": "HSE06", "charge": 2, "stable_for_fermi_levels_eV": [0.0, 0.23], "net_spin_μB": 3, "structure": "One Hf lies on a 7-fold site of Zr, with 7 O at 2.05 to 2.24 Å. One Sc lies on a 7-fold site of Zr, with 7 O at 2.12 to 2.21 Å. Those two atoms are 3.27 Å apart. Its largest moments, in μB, are 0.84 on O, 0.82 on O and 0.80 on O.", "energy_eV": {"HSE06": -9483.066}, "of_which_Kumagai_Oba_correction_eV": 0.243, "nearest_atoms": ["Hf -1.22 -0.15 1.08", "Sc 1.22 0.15 -1.08", "O -3.00 0.82 0.86", "O -0.24 1.32 -0.08", "O -0.58 1.26 2.52", "O 0.66 -1.31 -2.51", "O 0.27 -1.36 0.14", "O 2.99 -1.01 -0.77", "O -2.07 -0.96 -0.72", "O 2.20 0.99 0.66", "O 2.74 1.48 -1.89", "O -2.56 -1.70 1.86", "O 0.27 1.28 -2.73", "O -0.22 -1.29 2.74"], "next_state_found": {"method": "HSE06", "higher_by_eV": {"HSE06": 0.09}, "net_spin_μB": 3, "structure": "One Hf lies on a 7-fold site of Zr, with 7 O at 2.05 to 2.25 Å. One Sc lies on a 7-fold site of Zr, with 7 O at 2.06 to 2.30 Å. Those two atoms are 3.33 Å apart. Its largest moments, in μB, are 0.89 on O, 0.83 on O and 0.80 on O."}}, {"method": "HSE06", "charge": 1, "stable_for_fermi_levels_eV": null, "net_spin_μB": 2, "structure": "One Hf lies on a 7-fold site of Zr, with 7 O at 2.05 to 2.26 Å. One Sc lies on a 7-fold site of Zr, with 7 O at 2.04 to 2.35 Å. Those two atoms are 3.32 Å apart. Its largest moments, in μB, are 0.84 on O and 0.80 on O.", "energy_eV": {"HSE06": -9482.832}, "of_which_Kumagai_Oba_correction_eV": 0.056}, {"method": "HSE06", "charge": 0, "stable_for_fermi_levels_eV": [0.24, 0.58], "net_spin_μB": 1, "structure": "One Hf lies on a 7-fold site of Zr, with 7 O at 2.06 to 2.27 Å. One Sc lies on a 7-fold site of Zr, with 7 O at 2.06 to 2.36 Å. Those two atoms are 3.38 Å apart. Its largest moments, in μB, are 0.84 on O.", "energy_eV": {"HSE06": -9482.59}, "of_which_Kumagai_Oba_correction_eV": 0, "nearest_atoms": ["Hf -1.30 -0.16 1.06", "Sc 1.30 0.16 -1.06", "O 3.09 -0.83 -0.84", "O -2.51 -1.65 1.82", "O -3.03 0.95 0.77", "O 0.66 -1.24 -2.55", "O -2.08 -0.85 -0.81", "O 0.23 -1.31 0.11", "O 2.15 0.99 0.73", "O -0.63 1.32 2.48", "O -0.24 1.38 -0.13", "O 2.63 1.72 -1.87", "O -0.18 -1.21 2.72", "O 0.26 1.36 -2.80"], "next_state_found": {"method": "HSE06", "higher_by_eV": {"HSE06": 0.06}, "net_spin_μB": 1, "structure": "One Hf lies on a 7-fold site of Zr, with 7 O at 2.06 to 2.26 Å. One Sc lies on a 7-fold site of Zr, with 7 O at 2.06 to 2.27 Å. Those two atoms are 3.39 Å apart. Its largest moments, in μB, are 0.84 on O."}}, {"method": "HSE06", "charge": -1, "stable_for_fermi_levels_eV": [0.58, 5.21], "net_spin_μB": 0, "structure": "One Hf lies on a 7-fold site of Zr, with 7 O at 2.07 to 2.26 Å. One Sc lies on a 7-fold site of Zr, with 7 O at 2.07 to 2.33 Å. Those two atoms are 3.46 Å apart.", "energy_eV": {"HSE06": -9482.01}, "of_which_Kumagai_Oba_correction_eV": 0.067, "nearest_atoms": ["Hf -1.34 -0.21 1.08", "Sc 1.34 0.21 -1.08", "O 3.05 -0.91 -0.79", "O -2.55 -1.71 1.84", "O 2.51 1.73 -1.85", "O -3.07 0.89 0.81", "O 0.18 -1.37 0.13", "O -2.13 -0.89 -0.78", "O 2.09 0.91 0.80", "O -0.68 1.26 2.51", "O 0.63 -1.28 -2.53", "O -0.28 1.34 -0.10", "O -0.22 -1.26 2.75", "O 0.15 1.30 -2.78"]}], "search": {"charges_tried": [-3, -2, -1, 0, 1, 2], "r2SCAN_relaxations_in_the_small_cell": 274, "r2SCAN_relaxations_in_the_main_cell": 14, "HSE06_relaxations": 20}, "host_crystal": {"lattice": "relaxed in r²SCAN", "primitive_cell_Å": ["5.1540 0.0000 -0.0098", "0.0000 5.2256 0.0000", "-0.8618 0.0000 5.2606"], "atoms_Å": ["Zr 0.9036 0.2201 1.5249", "Zr 3.3885 5.0055 3.7259", "Zr 3.8195 2.8328 1.0956", "Zr 0.4727 2.3927 4.1552", "O -0.1904 3.8812 2.7459", "O 4.4826 1.3444 2.5049", "O 4.0516 1.2684 5.1352", "O 0.2405 3.9572 0.1156", "O 1.6574 0.8734 3.4432", "O 2.6348 4.3522 1.8076", "O 2.2039 3.4861 4.4379", "O 2.0883 1.7394 0.8129"], "static_permittivity_in_r2SCAN_xx_yy_zz": [22.5, 21.0, 16.8], "supercells": {"small": {"atoms": 72, "nearest_image_Å": 9.6}, "main": {"atoms": 144, "nearest_image_Å": 12.5, "matrix": [[-1, -2, -1], [1, -2, 1], [-2, 1, 1]], "k_point": [0.23, -0.23, 0.208]}, "large": {"atoms": 288, "nearest_image_Å": 16}}}, "notes_on_the_results": {"notes_with_values_in_HSE06_unless_they_name_another_method": ["Hf_Zr–Sc_Zr(+1) has a state in which atoms of the host have joined or left their sites to take the further holes, which isn't counted. It would lie under the less positive charges for a Fermi level below 0.90 eV.", "Sc_Zr(+1) has a state in which atoms of the host have joined or left their sites to take the further holes, which isn't counted. It would lie under the less positive charges for a Fermi level below 1.00 eV. The state that is given lies 1.08 eV above it.", "Sc_Zr(+2) has a state in which atoms of the host have joined or left their sites to take the further holes, which isn't counted. It would lie under the less positive charges for a Fermi level below 0.79 eV.", "In HSE06 the host traps a hole by itself, 0.17 eV from the band's edge, so a further one that a defect holds no more than 0.05 eV deeper isn't counted."]}, "run_times": ["search of many r²SCAN relaxations, four at a time, in the small cell, 8 runs (72 atoms): 696 to 1,073 s each on 16 vCPUs (AMD EPYC).", "r²SCAN relaxation, in the main cell, 16 runs: 39 to 432 s each on 8 vCPUs (AMD EPYC).", "HSE06 band edges, in the primitive cell (12 atoms): 15 s on 32 vCPUs (AMD EPYC).", "r²SCAN band edges, in the primitive cell, 2 runs (12 atoms): 4 to 33 s each on 32 vCPUs (AMD EPYC).", "HSE06 relaxation, in the main cell, 21 runs: 6 to 38 s each on one H100.", "r²SCAN relaxation, in the large cell, 3 runs: 4 to 12 s each on one H100.", "PBE0 relaxation, in the main cell, 5 runs: 6 to 14 s each on one H100.", "PBE0 band edges, in the primitive cell (12 atoms): 13 s on 32 vCPUs (AMD EPYC)."]}